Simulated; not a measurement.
{"formula": "ZrNiP2", "space_group": "Pnma", "property": "band gap", "method": {"name": "HSE06, without phonons or spin–orbit coupling", "program": "dft", "known_error": "In our tests HSE06 closed several narrow gaps, of up to 0.3 eV, and an optical one of 0.75 eV. A zero can also be false where the real crystal has a lower symmetry."}, "caution": "The crystal's structure or ground state is in some doubt; see the notes after the results.", "structure": {"cell": {"a": 5.704, "b": 3.507, "c": 12.155}, "sites": [["Zr", "4c", 0.0126, 0.25, 0.1523], ["Ni", "4c", 0.0174, 0.25, 0.3967], ["P", "4c", 0.143, 0.25, 0.695], ["P", "4c", 0.2717, 0.25, 0.9551]], "relaxed_in": "r²SCAN", "starting_structure": "a calculated one from the Alexandria database"}, "values": {"band_gap_eV": 0.0}, "ground_state": {"method": "r²SCAN", "program": "dft", "energy_above_hull_meV_per_atom": 84, "band_gap_eV": 0.0, "magnetic_order": "none"}, "notes_on_the_results": {"notes": ["The remaining notes are on the crystal's structure and ground state.", "Another structure of this formula, one from the Materials Project in space group P4/nmm, lies 59 meV per atom below the crystal."]}, "run_times": {"this_property": ["HSE06 single point with band energies (16 atoms, 64 k-points, bands at 7 k-points): 74 s on 16 vCPUs (Intel Xeon)."]}}